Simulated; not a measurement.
{"formula": "CuC2O2N2H10Cl2", "space_group": "P-1", "property": "magnetic ordering temperature, exchange couplings and magnons", "method": {"name": "r²SCAN+rVV10 fit to collinear orders' energies, with a classical Monte Carlo", "program": "The DFT code and UppASD 6.0.2", "known_error": "Our tests had too few crystals with such spins to give its error."}, "notes": ["The couplings are from the energies of collinear orders, with the relaxed crystal held. 14 runs were made, in cells of up to 38 atoms. The k-meshes have 30 to 36 points.", "This fit gave KCuF₃ five times its measured temperature, so with spins on Cu its temperatures may be far too high.", "The Curie–Weiss temperature is much rougher than an ordering temperature, and can have the wrong sign where couplings compete.", "A coupling's neighbours are the number of such pairs that an atom of its first site has, on average.", "With the same couplings, quantum spins S would have mean-field and Curie–Weiss temperatures (S + 1)/S times as large as these classical ones.", "The remaining notes are on the crystal's structure and ground state.", "Without a U, the gap in r²SCAN+rVV10 of a compound with moments on an open d shell can be several times too narrow.", "r²SCAN+rVV10 can choose the wrong magnetic order, or give one to a crystal that really has none."], "caution": "Some of these results are doubtful; see the notes after them.", "values": {"neel_temperature_K": 7.2, "mean_field_temperature_K": 28, "curie_weiss_temperature_K": -25, "model_keeps_the_order": true, "magnon_bandwidth_meV": 16, "fastest_magnon_speed_km_per_s": 14, "mean_spins_with_what_they_induce_μB": {"Cu": 1.0}, "chief_couplings": [{"pair": "Cu–Cu", "distance_Å": 3.74, "neighbours": 2, "spins": "parallel", "J_meV": 0.21}, {"pair": "Cu–Cu", "distance_Å": 5.56, "neighbours": 2, "spins": "opposed", "J_meV": -0.09}, {"pair": "Cu–Cu", "distance_Å": 6.65, "neighbours": 2, "spins": "opposed", "J_meV": -3.36}]}, "structure": {"cell": {"a": 3.737, "b": 5.561, "c": 8.627, "alpha": 99.93, "beta": 98.71, "gamma": 90.98}, "sites": [["N", "2i", 0.0082, 0.1938, 0.8265], ["H", "2i", 0.0156, 0.6238, 0.1314], ["H", "2i", 0.1035, 0.2311, 0.5422], ["H", "2i", 0.1828, 0.5333, 0.3853], ["H", "2i", 0.2594, 0.1741, 0.7922], ["H", "2i", 0.3655, 0.7871, 0.537], ["Cu", "1a", 0, 0, 0], ["C", "2i", 0.1669, 0.7284, 0.4301], ["O", "2i", 0.2524, 0.8676, 0.3142], ["Cl", "2i", 0.4593, 0.2768, 0.1359]], "relaxed_in": "r²SCAN+rVV10", "starting_structure": "a measured one from the Crystallography Open Database"}, "ground_state": {"method": "r²SCAN+rVV10", "program": "dft", "energy_above_hull_meV_per_atom": 370, "magnetic_order": "antiferromagnetic"}, "notes_on_the_results": {"notes": ["They are fitted to E = −Σ J e·e over pairs of unit vectors, so a positive J favours parallel spins. There are 4 couplings, out to 8.6 Å, which take in those of longer bonds. Of the couplings, 1 is too small to tell from none, and taken as none. The fit has no separate term for 2 bonds within that reach. The fit misses the energies by 0.03 meV per spin, where those energies span 7.2 meV per spin.", "All of one atom's couplings add up to: Cu +7.33 meV. In such a sum each counts as positive where it favours this order. In the model, parallel spins lie 6.9 meV per spin above this order, with the structure held.", "In the model this order is stable against every small turn, so no spiral, canting or other order lies lower.", "In one direction its order has next to no stiffness, since its layers or chains are hardly coupled or since couplings cancel, and a lone layer or chain of such spins never quite orders. So the Monte Carlo's figure is only an estimate: the temperature at which the order spreads across the finite sample that was simulated, or across one of its layers. Whether and where the real crystal orders would depend on its anisotropy and on quantum fluctuations, which are left out.", "The magnons are from linear spin-wave theory without anisotropy. The long waves' speed in the slowest direction couldn't be settled."]}, "run_times": {"this_property": ["r²SCAN+rVV10 single point, 14 runs (38 atoms, spin-polarised): from 9 s (32 k-points) to 14 s (36 k-points) on 16 vCPUs (AMD EPYC), summing to 2.7 min.", "UppASD, classical Heisenberg Monte Carlo temperature scan with the model's ground state and spin waves (2 spins and 6 couplings per cell, supercells of some thousands of spins): 28 s on 16 vCPUs (AMD EPYC).", "Together these used 50 vCPU-minutes."]}}